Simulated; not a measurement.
{"formula": "LaAu7Zn5", "space_group": "Imm2", "property": "electric field gradients and quadrupole couplings", "method": {"name": "r²SCAN", "program": "dft", "known_error": "These runs use's own PAW data, which differ from the ground state's."}, "notes": ["The gradients are for atoms at rest. Vzz is the tensor's principal value of largest size. A coupling is the size of eQVzz/h, for the isotope's tabulated quadrupole moment Q (Stone, IAEA, INDC(NDS)-0833, 2021). A site's number counts its element's sites in the structure's order.", "Spin–orbit coupling is left out, which can move the gradients at and beside Au. In our tests it moved some heavy elements' by next to nothing, and Bi's in Bi₂Se₃ by over half."], "caution": "Some of these results are doubtful; see the notes after them.", "values": {"sites": {"La": {"Vzz_1e21_V_per_m2": -2.34, "asymmetry": 0.04, "isotope": "139La", "quadrupole_coupling_size_MHz": 11.6, "highest_NQR_line_MHz": 2.5}, "Au1": {"Vzz_1e21_V_per_m2": 10.1, "asymmetry": 0.58, "Vzz_axis": "along c (along its bonds to Au and La)", "isotope": "197Au", "quadrupole_coupling_size_MHz": 134, "highest_NQR_line_MHz": 70.7}, "Au2": {"Vzz_1e21_V_per_m2": 11.7, "asymmetry": 0.42, "Vzz_axis": "along c (along its bonds to Au and La)", "isotope": "197Au", "quadrupole_coupling_size_MHz": 154, "highest_NQR_line_MHz": 79.5}, "Au3": {"Vzz_1e21_V_per_m2": -6.79, "asymmetry": 0.85, "Vzz_axis": "along b", "isotope": "197Au", "quadrupole_coupling_size_MHz": 89.8, "highest_NQR_line_MHz": 50.1}, "Au4": {"Vzz_1e21_V_per_m2": -12.4, "asymmetry": 0.3, "Vzz_axis": "at 31° to its shortest bond (to Zn)", "isotope": "197Au", "quadrupole_coupling_size_MHz": 164, "highest_NQR_line_MHz": 83.2}, "Au5": {"Vzz_1e21_V_per_m2": -6.02, "asymmetry": 0.66, "Vzz_axis": "towards a neighbouring Au", "isotope": "197Au", "quadrupole_coupling_size_MHz": 79.6, "highest_NQR_line_MHz": 42.6}, "Zn1": {"Vzz_1e21_V_per_m2": 1.16, "asymmetry": 0.58, "isotope": "67Zn", "quadrupole_coupling_size_MHz": 3.42, "highest_NQR_line_MHz": 0.969}, "Zn2": {"Vzz_1e21_V_per_m2": 1.9, "asymmetry": 0.84, "isotope": "67Zn", "quadrupole_coupling_size_MHz": 5.62, "highest_NQR_line_MHz": 1.52}}}, "structure": {"cell": {"a": 5.25, "b": 9.462, "c": 9.146}, "sites": [["La", "2a", 0, 0, 0], ["Au", "2a", 0, 0, 0.3362], ["Au", "2a", 0, 0, 0.6553], ["Au", "2b", 0, 0.5, 0.2797], ["Au", "4d", 0, 0.3023, 0.521], ["Au", "4d", 0, 0.3436, 0.0028], ["Zn", "2b", 0, 0.5, 0.7442], ["Zn", "8e", 0.247, 0.2496, 0.2634]], "relaxed_in": "r²SCAN", "starting_structure": "a calculated one from the Alexandria database"}, "ground_state": {"method": "r²SCAN", "program": "dft", "energy_above_hull_meV_per_atom": 20, "magnetic_order": "none"}, "notes_on_the_results": {"notes": ["By Löwdin's projections in the DFT code, Au1's d orbitals hold 9.75 electrons, and dxy + dx²−y² − (dxz + dyz)/2 − dz² is +0.02, with z along the axis of Vzz; Au2's d orbitals hold 9.77 electrons, and dxy + dx²−y² − (dxz + dyz)/2 − dz² is +0.03, with z along the axis of Vzz; Au4's d orbitals hold 9.73 electrons, and dxy + dx²−y² − (dxz + dyz)/2 − dz² is +0.01, with z along the axis of Vzz. These counts move charge from anions to cations, so they compare only between sites with like neighbours, and to about 0.03 electron. A positive imbalance makes Vzz more positive, but uneven p orbitals, which aren't counted, often outweigh it.", "The gradient at Au1, Au2, Au3, Au4 and Au5 is less sure than the known error says. Those of linear gold(I) were 11 to 38% too small, and those of square-planar gold(III) up to 1.9 mm/s off, most of all where the measured one is near zero.", "At La, Zn1 and Zn2, a coarser mesh of k-points may change the gradient by up to a quarter, or by 0.04 × 10²¹ V/m² where it is small.", "Where the asymmetry is near 1, Vzz's sign and axis say little."]}, "run_times": {"this_property": ["r²SCAN single point with electric field gradients (13 atoms, 864 k-points): 1.9 min on 4 vCPUs (Intel Xeon).", "r²SCAN single point with electric field gradients on a coarser k-mesh as a check (13 atoms, 384 k-points): 59 s on 4 vCPUs (Intel Xeon).", "r²SCAN single point (13 atoms, 384 k-points): 23 s on 16 vCPUs (AMD EPYC).", "Together these used 18 vCPU-minutes."]}}